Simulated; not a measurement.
{"formula": "Ag2CO3", "space_group": "P2_1/m", "property": "point defect", "of": {"defect": "Ca on Ag's site"}, "method": {"name": "r²SCAN supercell at one k-point, searched from several starting structures in PBEsol, corrected for its size, and set against HSE06's band edges", "program": "VASP 6.6.1, with our DFT code for the band edges and the permittivity, and pydefect 0.10.1 for the correction"}, "notes": ["Charges from +1 to −1 were calculated, in a supercell of 72 atoms whose images lie 9.8 Å apart. There, at one mean-value k-point, away from Γ, VASP relaxed ten defect structures with PBEsol, and then, with r²SCAN, the best at each charge that the defect held. A relaxation stops, often at its first step in the second functional, once it is predicted to gain under 4 meV more in the first or 8 meV in the second, and that gain is counted. One that runs out of steps may have up to 50 meV left. The size correction (after Kumagai and Oba) uses a static permittivity taken as 8.9 to 16.7 by axis. In our DFT code's perturbation theory with r²SCAN a polar vibration is too near zero in frequency to fix the permittivity, and that vibration is taken as real and very soft.", "Only the nearest neighbours are listed, so longer bonds may be left out.", "The remaining notes are on the crystal's structure and ground state.", "r²SCAN puts Cu's and Ag's filled d levels too high, so such a compound's gap is typically 0.8 to 1.5 eV too narrow, and can close."], "caution": "Some of these results are doubtful; see the notes after them.", "structure": {"cell": {"a": 3.182, "b": 9.643, "c": 4.901, "beta": 93.57}, "sites": [["Ag", "4f", 0.2359, 0.0716, 0.2007], ["C", "2e", 0.7958, 0.25, 0.715], ["O", "2e", 0.9721, 0.25, 0.9607], ["O", "4f", 0.2915, 0.6348, 0.4066]], "relaxed_in": "r²SCAN", "starting_structure": "a measured one from the Crystallography Open Database"}, "values": {"stable_charges": null, "transition_levels": null, "formation_energy_with_fermi_level_at_valence_band_top_eV": null, "formation_energy_with_fermi_level_in_mid_gap_eV": null}, "ground_state": {"method": "r²SCAN", "program": "our DFT code", "energy_above_hull_meV_per_atom": 0, "magnetic_order": "none"}, "notes_on_the_results": {"notes": ["The band edges are HSE06's, by our DFT code, 1.9 eV apart. Aligned by the mean electrostatic potential, HSE06's valence-band top lies 0.78 eV below r²SCAN's, and its conduction-band bottom 0.30 eV above r²SCAN's, whose gap is 0.80 eV with the supercell's settings. Unless it is said below, a deep level stays put while those edges move, so its depth changes by that edge's shift.", "The defect's levels aren't settled, since at a charge of −1 the whole cell rearranged. Started from the same rearrangement, the perfect supercell gains nothing that matters in PBEsol, so the rearrangement is the defect's own, and reaches too far for this cell.", "The study goes on without counting those runs of the defect, so none of the numbers below is settled. That leaves no calculated state at a charge of −1, though one there may be stable. It may lie far lower, so any formation energy below may be far too high, and any charge beyond those that were calculated is a guess. As the Fermi level rises through the gap, the defect's charge goes from +1 to 0. (+1/0) is shallow: no deeper state of its electron was found, and a hydrogen-like model with a calculated band mass of 0.74 free-electron masses binds it by roughly 0.072 eV.", "At a charge of +1, it has 5 O at 2.25 to 2.53 Å, where Ag had 4 O at 2.22 to 2.70 Å, and lies 0.4 Å off the site.", "Formation energy, not settled: 1.70 eV with the Fermi level in mid-gap (0.76 eV at the valence-band top and 2.57 eV at the conduction-band bottom), with chemical potentials, counted from the elements at 0 K, of −7.07 eV for Ca and 0.00 eV for Ag, in equilibrium with elemental Ag, solid CO₂ from the Materials Project and solid CaCO₃ from the Materials Project. By these energies the crystal can't form from O₂ at 1000 K and 1 bar (−1.10 eV for O), so the growth that needs the least of that gas is taken, whether or not it is the best.", "At a charge of −1 at least one starting structure didn't settle, or rearranged the whole cell, and is left out. At a charge of −1 the extra electrons spread widely from each of the search's usual starting structures that settled in PBEsol, whose conduction band lies too low. So four distorted starting structures were relaxed again at a k-point where that band lies 0.47 eV higher. The lowest structure that kept those electrons localised is the best at that charge back at the usual k-point, but its distortion reaches too far for this cell. A DX centre isn't ruled out.", "These further numbers aren't settled. A state at a charge of −1 isn't counted, since the whole cell rearranged. If it is counted, then by r²SCAN's own states, at +1 and −1, (+1/−1) lies 0.12 eV below the conduction-band bottom."], "on_the_method": {"known_error": "Twenty donors' levels were 0.15 eV from measured ones on average, but the seven deeper than 0.1 eV were 0.4 off and the worst 1.4; formation energies were 0.5 eV off for Schottky and Frenkel pairs, nearly all in halides, and a like calculation of neutral oxygen vacancies was 0.8 eV off."}}, "run_times": {"this_property": ["Our DFT code, r²SCAN single point (12 atoms, 56 k-points): 8 s on 4 vCPUs (Intel Xeon 6975P-C).", "Our DFT code, HSE06 single point with band energies (12 atoms, 108 k-points, bands at 5 k-points): 65 s on 16 vCPUs (AMD EPYC).", "Our DFT code, r²SCAN single point with band energies (12 atoms, 135 k-points, bands at 4 k-points): 7 s on 4 vCPUs (Intel Xeon).", "Our DFT code, r²SCAN DFPT Γ-point phonons, permittivity and Born charges with their ground state (12 atoms, 96 k-points, further k-points of its own for the field's response): 5.8 min on 4 vCPUs (Intel Xeon Platinum 8375C).", "Our DFT code, r²SCAN DFPT Γ-point phonons with their ground state (12 atoms, 432 k-points): 5 s on one H100 GPU.", "pydefect, finite-size charge corrections, 11 runs: 2 to 3 s each on 4 vCPUs (AMD EPYC), summing to 30 s.", "Its runs, timed or not, include those on the perfect crystal, and any on an element, but not those behind its hull of competing phases."]}}